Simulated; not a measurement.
{"material": "amorphous SiO₂/largely crystalline HfO₂ with an oxide layer of 75% In and 25% Ti", "family": "dipole layers between amorphous silica and largely crystalline hafnia", "design": {"dopant": "In", "codopant": "Ti", "share": 25}, "added_cations_1e14_per_cm2": {"In": 5.44, "Ti": 1.81}, "method": "Learned potentials made this structure. NEP89 quenched the two films, and PET-MAD relaxed them, and then, with every mass set to 25 u, melted the middle of the stack at 5000 K, held it at 3200 K for 4.5 ps, cooled it to 1400 K in 9 ps and then to 100 K, and relaxed it. r²SCAN at 500 eV (PAW, Γ point, dipole correction) then relaxed it for up to 12 steps, towards 0.12 eV/Å. Atoms tagged 0 stayed where the potentials put them, and those tagged 2 moved as one body. The undoped stacks' and crystalline oxides' values were calculated beforehand in the DFT code, with the same PAW files. A threshold shift is the vacuum step of a blank, which is the same stack with a layer of HfO₂, less this stack's.", "check_against_measurements": "This method missed its check: for six elements, differences between mean shifts were 0.32 V off, where 0.25 was allowed and predicting no change gives 0.44. That supports a large change's direction, and not its size. The other quantities are unchecked. No measured shift was compared for In. Measured with Ti alone, in other stacks: about +0.25 V for 1 nm of its oxide (Maeng et al., Applied Physics Letters 96, 082905, 2010).", "limits": "There is no silicon channel, gate metal or fixed charge, and the layer was put at the interface by hand. The potentials have no explicit long-range electrostatics. PET-MAD's energies favour large dipoles more than r²SCAN's do, so it probably exaggerates differences between layers. The slab's free faces can set its gap. The melt's height is fixed by an assumed volume for each oxide, which the added thickness mostly repeats.", "note": "This is one small glass. Its step scatters from glass to glass by 0.6 to 1.2 V, depending on the layer, so only the mean of many is a prediction. A state's shares are as the DFT code divides it among the atoms, and another division would give other shares.", "zero_of_the_shifts": "The blank only adds HfO₂ to HfO₂, which should shift nothing, yet its vacuum step lies 0.26 ± 0.05 V from that of the stack with no layer, for an unknown cause. So the zero of these shifts is unsure by about that much, and those from the blank were mostly more negative than the measured ones. This layer's mean shift is negative from the blank and positive from the stack with no layer, so the calculation doesn't show which way it moves a threshold.", "threshold_shift_of_all_cells_V": {"mean": -0.043, "standard_error": 0.065, "cells": 127, "mean_from_the_stack_with_no_layer": 0.22}, "r2SCAN": {"vacuum_step_hafnia_less_silica_eV": -0.683, "slab_gap_eV": 3.014, "highest_filled_state_shares": {"O": 0.95, "Si": 0.0, "Hf": 0.04, "In": 0.01, "Ti": 0.0}, "lowest_empty_state_shares": {"O": 0.51, "Si": 0.03, "Hf": 0.02, "In": 0.34, "Ti": 0.1}, "threshold_shift_V": -0.343, "largest_force_left_eV_per_angstrom": 0.072, "dopants": {"In": {"effective_coordination_number": 5.09, "oxygen_bond_angstrom": 2.144, "share_of_its_oxygens_on_Si": 0.36, "share_of_its_oxygens_on_Hf": 0.68}, "Ti": {"effective_coordination_number": 4.23, "oxygen_bond_angstrom": 1.846, "share_of_its_oxygens_on_Si": 0.25, "share_of_its_oxygens_on_Hf": 0.38}}, "Si_O_Si_bridges": 43, "oxygens_on_one_Si": 10, "O_O_bonds": 0}, "structure_from_the_learned_potentials": {"cell_angstrom": [10.5, 10.5, 29.0], "elements": "O Si O Si O O O O O O Si O Si O O O O Si O Si O O O Si O O Si O O O O Si Si Si O O Si O Si O O O O O O O Si Si Si O Si O Si Si O Si O O O O Si O Si Si O O O O O O Si O O Hf O O O O O O O Hf O O Hf O O Hf Hf Hf Hf O O O O O Hf O O O O O Hf O Hf Hf Hf O Hf O Hf Hf O O O Hf O Hf Hf O O O O Hf O O O O O O Hf O O Hf O O Hf O O Hf Hf O O O O O In O O O O Ti O O In O In O In Ti In O O O In", "tags": "100011000101101101011011100110011111000111001110001001111000010000000100112112122211122211122211212112212121122112112112212212222112221121122211111111111111111111111", "positions_angstrom": [[1.524, 3.445, 10.188], [8.499, 0.38, 6.58], [6.005, 5.307, 8.173], [9.253, 5.872, 7.115], [6.923, 1.921, 12.303], [6.585, 3.813, 10.451], [2.183, 1.842, 8.361], [8.112, 10.235, 8.024], [0.698, 2.908, 6.441], [6.116, 9.052, 9.523], [9.8, 2.844, 7.288], [9.576, 5.587, 10.794], [1.023, 2.092, 9.429], [5.594, 0.103, 7.554], [3.303, 2.189, 11.581], [9.147, 0.628, 11.736], [1.512, 9.627, 8.03], [6.483, 8.41, 10.988], [10.091, 1.973, 8.624], [9.173, 6.967, 10.021], [4.184, 3.999, 9.724], [7.318, 10.379, 5.568], [7.006, 0.949, 9.927], [3.039, 3.673, 10.839], [4.875, 7.857, 16.424], [7.854, 5.862, 6.283], [1.434, 7.113, 6.266], [1.066, 1.28, 12.974], [2.51, 8.404, 10.051], [1.994, 0.681, 6.001], [9.397, 4.352, 7.654], [1.25, 8.189, 11.115], [0.242, 0.461, 11.801], [2.726, 1.612, 12.967], [0.198, 4.366, 13.051], [5.304, 7.602, 11.706], [5.011, 2.874, 6.365], [5.503, 6.865, 6.065], [4.252, 7.87, 6.073], [7.794, 7.49, 10.684], [0.868, 9.477, 12.112], [0.934, 0.849, 10.426], [9.069, 6.907, 8.379], [4.816, 9.271, 5.357], [10.391, 8.008, 10.278], [2.974, 4.752, 12.027], [6.771, 3.535, 12.094], [2.5, 8.381, 8.421], [2.096, 2.129, 6.757], [8.59, 2.023, 6.558], [5.169, 4.68, 14.636], [5.71, 4.23, 5.784], [5.738, 3.947, 9.049], [9.46, 5.187, 12.387], [8.134, 4.262, 12.519], [7.513, 0.673, 11.462], [2.864, 2.7, 14.158], [1.685, 7.072, 7.886], [0.053, 6.23, 6.147], [9.991, 10.393, 6.274], [1.025, 9.971, 6.5], [5.609, 3.991, 13.178], [6.66, 10.376, 8.736], [6.28, 5.552, 6.572], [3.852, 8.416, 7.54], [5.303, 1.534, 5.483], [3.381, 3.003, 6.331], [5.571, 2.79, 7.91], [1.128, 8.597, 5.671], [1.334, 0.177, 19.784], [5.718, 0.02, 5.931], [2.946, 6.941, 5.58], [8.298, 7.899, 19.83], [8.349, 9.404, 18.452], [6.515, 9.238, 21.823], [4.868, 3.812, 15.96], [6.809, 8.132, 17.809], [6.512, 3.991, 21.824], [4.913, 2.776, 19.706], [8.265, 3.665, 23.635], [8.265, 8.917, 23.636], [4.763, 5.106, 22.118], [9.908, 2.973, 17.906], [1.218, 2.767, 19.619], [10.026, 1.612, 19.486], [10.014, 9.239, 21.82], [1.271, 1.223, 23.583], [8.263, 10.354, 22.11], [8.288, 4.125, 18.384], [4.994, 9.35, 17.99], [1.737, 4.511, 14.266], [10.017, 1.265, 21.628], [4.765, 1.223, 23.582], [3.011, 3.992, 21.825], [1.673, 0.083, 16.323], [3.134, 2.851, 17.868], [4.765, 10.353, 22.111], [4.668, 0.14, 19.705], [1.262, 3.663, 23.643], [6.698, 8.778, 14.813], [2.981, 5.609, 17.787], [6.514, 6.516, 21.633], [3.013, 7.769, 23.214], [6.65, 2.942, 17.924], [3.013, 2.516, 23.21], [4.934, 4.089, 18.123], [10.014, 2.519, 23.211], [6.193, 5.888, 14.894], [10.091, 6.808, 19.514], [1.259, 8.916, 23.637], [1.264, 5.104, 22.117], [6.531, 6.757, 19.49], [1.281, 7.963, 19.73], [3.016, 1.269, 21.622], [6.682, 0.093, 18.042], [1.159, 4.13, 18.093], [4.76, 3.663, 23.638], [2.995, 6.854, 19.475], [1.1, 9.497, 18.145], [10.017, 3.988, 21.824], [8.257, 1.226, 23.58], [8.239, 5.372, 19.984], [1.27, 6.476, 23.586], [1.263, 10.355, 22.109], [8.277, 0.144, 20.043], [3.018, 6.519, 21.63], [3.012, 9.244, 21.828], [10.013, 6.515, 21.633], [8.266, 6.475, 23.588], [1.155, 6.287, 15.205], [6.521, 1.539, 19.472], [6.512, 1.266, 21.624], [4.765, 8.913, 23.636], [6.515, 7.767, 23.215], [10.33, 8.842, 14.796], [4.756, 5.407, 19.86], [10.014, 7.771, 23.212], [2.855, 8.438, 17.827], [6.582, 5.462, 17.927], [6.512, 2.518, 23.208], [8.266, 5.105, 22.115], [4.764, 6.472, 23.592], [1.344, 5.421, 19.897], [4.406, 0.209, 16.442], [9.874, 0.238, 18.023], [8.272, 2.681, 19.832], [1.619, 9.649, 14.387], [3.2, 8.218, 14.313], [3.365, 0.245, 13.565], [8.538, 6.927, 15.977], [10.017, 5.435, 18.036], [9.943, 7.133, 14.883], [3.688, 5.494, 14.388], [9.332, 6.546, 13.262], [4.815, 9.532, 14.763], [6.913, 9.728, 11.903], [3.072, 1.682, 19.624], [4.815, 7.921, 19.507], [3.675, 6.728, 12.53], [6.736, 7.342, 15.89], [2.949, 1.801, 16.109], [10.039, 8.234, 17.947], [1.706, 7.096, 12.16], [1.445, 3.701, 16.047], [3.032, 6.958, 16.107]]}, "structure_after_r2SCAN": {"cell_angstrom": [10.5, 10.5, 29.0], "elements": "O Si O Si O O O O O O Si O Si O O O O Si O Si O O O Si O O Si O O O O Si Si Si O O Si O Si O O O O O O O Si Si Si O Si O Si Si O Si O O O O Si O Si Si O O O O O O Si O O Hf O O O O O O O Hf O O Hf O O Hf Hf Hf Hf O O O O O Hf O O O O O Hf O Hf Hf Hf O Hf O Hf Hf O O O Hf O Hf Hf O O O O Hf O O O O O O Hf O O Hf O O Hf O O Hf Hf O O O O O In O O O O Ti O O In O In O In Ti In O O O In", "tags": "100011000101101101011011100110011111000111001110001001111000010000000100112112122211122211122211212112212121122112112112212212222112221121122211111111111111111111111", "positions_angstrom": [[1.505, 3.49, 10.118], [8.499, 0.38, 6.58], [6.005, 5.307, 8.173], [9.253, 5.872, 7.115], [7.115, 1.932, 12.264], [6.687, 3.756, 10.34], [2.183, 1.842, 8.361], [8.112, 10.235, 8.024], [0.698, 2.908, 6.441], [6.158, 9.039, 9.513], [9.8, 2.844, 7.288], [9.676, 5.569, 10.672], [1.02, 2.101, 9.415], [5.594, 0.103, 7.554], [3.366, 2.153, 11.282], [9.246, 0.538, 11.714], [1.512, 9.627, 8.03], [6.574, 8.419, 10.967], [10.091, 1.973, 8.624], [9.245, 6.978, 9.995], [4.199, 4.098, 9.661], [7.318, 10.379, 5.568], [7.049, 0.935, 9.923], [3.044, 3.675, 10.714], [5.278, 7.843, 16.009], [7.854, 5.862, 6.283], [1.434, 7.113, 6.266], [1.257, 1.236, 12.879], [2.587, 8.397, 10.035], [1.994, 0.681, 6.001], [9.397, 4.352, 7.654], [1.308, 8.153, 11.066], [0.35, 0.414, 11.768], [2.923, 1.558, 12.707], [0.316, 4.306, 12.906], [5.416, 7.627, 11.723], [5.011, 2.874, 6.365], [5.503, 6.865, 6.065], [4.252, 7.87, 6.073], [7.89, 7.52, 10.688], [0.996, 9.441, 12.05], [0.97, 0.839, 10.376], [9.069, 6.907, 8.379], [4.816, 9.271, 5.357], [10.456, 8.03, 10.216], [3.015, 4.711, 11.939], [6.94, 3.523, 11.955], [2.5, 8.381, 8.421], [2.096, 2.129, 6.757], [8.59, 2.023, 6.558], [5.403, 4.636, 14.361], [5.71, 4.23, 5.784], [5.738, 3.947, 9.049], [9.612, 5.184, 12.273], [8.26, 4.295, 12.403], [7.623, 0.657, 11.432], [3.154, 2.678, 13.837], [1.685, 7.072, 7.886], [0.053, 6.23, 6.147], [9.991, 10.393, 6.274], [1.025, 9.971, 6.5], [5.694, 3.987, 12.88], [6.66, 10.376, 8.736], [6.28, 5.552, 6.572], [3.852, 8.416, 7.54], [5.303, 1.534, 5.483], [3.381, 3.003, 6.331], [5.571, 2.79, 7.91], [1.128, 8.597, 5.671], [1.783, 0.212, 19.39], [5.718, 0.02, 5.931], [2.946, 6.941, 5.58], [8.742, 7.951, 19.394], [8.802, 9.433, 18.009], [6.978, 9.284, 21.388], [5.163, 3.649, 15.608], [7.234, 8.173, 17.387], [6.975, 4.037, 21.389], [5.365, 2.808, 19.325], [8.728, 3.711, 23.2], [8.728, 8.963, 23.201], [5.226, 5.152, 21.683], [10.325, 2.996, 17.494], [1.634, 2.786, 19.233], [10.445, 1.645, 19.06], [10.476, 9.286, 21.385], [1.734, 1.269, 23.148], [8.726, 10.4, 21.675], [8.724, 4.164, 17.955], [5.464, 9.382, 17.525], [1.965, 4.491, 13.98], [10.48, 1.311, 21.194], [5.228, 1.269, 23.147], [3.474, 4.038, 21.39], [2.199, 0.188, 16.069], [3.566, 2.875, 17.51], [5.228, 10.399, 21.676], [5.111, 0.181, 19.213], [1.725, 3.709, 23.208], [7.134, 8.614, 14.416], [3.46, 5.602, 17.417], [6.977, 6.562, 21.198], [3.476, 7.815, 22.78], [7.073, 2.988, 17.504], [3.476, 2.562, 22.775], [5.346, 4.121, 17.79], [10.477, 2.565, 22.776], [6.514, 5.751, 14.62], [10.538, 6.843, 19.091], [1.722, 8.962, 23.202], [1.727, 5.15, 21.682], [6.976, 6.809, 19.07], [1.732, 8.006, 19.334], [3.479, 1.315, 21.188], [7.145, 0.135, 17.594], [1.588, 4.137, 17.726], [5.223, 3.709, 23.204], [3.446, 6.897, 19.081], [1.547, 9.531, 17.775], [10.48, 4.034, 21.389], [8.72, 1.272, 23.145], [8.682, 5.424, 19.54], [1.733, 6.522, 23.152], [1.726, 10.402, 21.674], [8.73, 0.19, 19.594], [3.481, 6.565, 21.195], [3.475, 9.29, 21.393], [10.476, 6.561, 21.198], [8.729, 6.521, 23.153], [1.477, 6.286, 14.916], [6.978, 1.577, 19.032], [6.975, 1.312, 21.189], [5.228, 8.959, 23.201], [6.978, 7.813, 22.78], [10.682, 8.876, 14.679], [5.21, 5.452, 19.469], [10.477, 7.817, 22.777], [3.278, 8.438, 17.412], [6.973, 5.517, 17.501], [6.975, 2.564, 22.773], [8.729, 5.151, 21.68], [5.227, 6.519, 23.157], [1.802, 5.468, 19.482], [4.938, 0.158, 15.895], [10.332, 0.258, 17.602], [8.702, 2.736, 19.407], [1.97, 9.693, 14.23], [3.493, 8.214, 13.995], [3.648, 0.2, 13.178], [8.909, 6.822, 15.757], [10.474, 5.457, 17.636], [10.289, 7.152, 14.678], [3.955, 5.481, 14.183], [9.563, 6.583, 13.082], [5.254, 9.414, 14.232], [6.939, 9.752, 11.896], [3.501, 1.683, 19.203], [5.258, 7.963, 19.062], [3.746, 6.72, 12.374], [7.106, 7.24, 15.556], [3.603, 1.84, 15.734], [10.502, 8.249, 17.534], [1.755, 6.999, 12.043], [1.827, 3.697, 15.737], [3.4, 6.963, 15.781]]}, "run_times": ["melt and quench of 2 cells with the learned potential PET-MAD, 64 runs (165 atoms): 2,012 to 5,506 s each on 4 vCPUs (AMD EPYC, Intel Xeon).", "r²SCAN relaxation, 127 runs (165 atoms): 102 to 1,129 s each on 16 vCPUs (AMD EPYC, Intel Xeon).", "HSE06 single point, 4 runs (165 atoms): 474 to 1,427 s each on 16 vCPUs (AMD EPYC, Intel Xeon)."]}